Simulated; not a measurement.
{"material": "amorphous As₃₂Sb₃₁Te₃₇", "family": "infrared chalcogenide glasses", "design": {"base": "As", "second": "Te", "second_percent": 37, "third": "Sb", "third_percent": 31, "fourth": null, "fourth_percent": 0}, "nominal_atomic_percent": {"As": 32.0, "Sb": 31.0, "Te": 37.0}, "method": "A learned potential (a NEP) cooled 6 melts of about 99 atoms (starting temperature 1200 K) at 0.7 to 2.1 K/ps, under 0.3 GPa, and another, PET-MAD, annealed them. r²SCAN+rVV10 then relaxed each glass's atoms and volume at 0 K. The melts were cooled under a load, which was chosen to bring six trial glasses near their measured densities. So fast a quench leaves more disorder than a real glass has, and the composition may really crystallise or unmix. VASP then calculated the cells in r²SCAN+rVV10 at one k-point, without spin. A cell counts as relaxed if no force is over 0.15 eV/Å. A learned potential proposes how the ions follow a strain or a field, and directions in which it slides are pinned. That can leave one cell's modulus a fifth too high. The moduli are Voigt's averages, an upper bound. Neighbours are counted within 0.4 Å of the sum of their covalent radii but not across four-membered rings, and their means are over the atoms. The mean bond length averages each kind of bond's median. The formation energy is from the elements' crystals and molecules, whose runs had their own cutoff and k-meshes, with no correction. The electrons' responses are plain r²SCAN's. The spectrum is of independent electrons on a finer mesh, with the empty bands raised by HSE06's shift. Tauc's line is fitted where α is 100,000 to 400,000 per cm. The index is at 1550 nm, from that spectrum alone. The index leaves out the defects' absorption, below the Tauc gap or under 0.25 eV in r²SCAN. A nearly gapless cell's index can be a fifth from the others'.", "check_against_measurements": {"summary": "Against measurements on chalcogenide films and glasses, this method's mean error, and its root-mean-square error in a change, were: density 3% low and 4% (32 cases, and 1 with no value); Young's modulus 14% low and 20% (32 cases); index 7% high and 11% (18 cases); dielectric constant κ 4% high and 24% (8 cases, and 2 with no value); Tauc gap 22% low and 29% (27 cases). Over amorphous materials of all sorts, they were 1% high and 2% for 50 bond lengths, and 1% high and 13% for 53 coordination numbers. Between like materials the Tauc gap did no better than predicting no change. There were too few cases to judge dielectric constant κ. No formation energy or thermal conductivity was compared.", "properties": {"density": {"bar": "met", "least_change_taken_as_resolved": "10%"}, "Young's modulus": {"bar": "missed, with an error in a change of 20%, against a bar of 13% and 44% for predicting no change", "least_change_taken_as_resolved": "22%"}, "refractive index": {"bar": "missed, with an error in a change of 11%, against a bar of 3.5% and 22% for predicting no change", "least_change_taken_as_resolved": "13%"}, "mean bond length": {"bar": "missed, with an error in a change of 2.7% among films, against a bar of 2% and 22% for predicting no change", "least_change_taken_as_resolved": "4%"}, "mean coordination number": {"bar": "missed, with an error in a change of 13% (15% among films), against a bar of 10% and 69% for predicting no change", "least_change_taken_as_resolved": "17%"}}, "failed": {"Tauc gap, between like materials": "an error in a change of 29%, against a bar of 9% and 24% for predicting no change"}}, "remarks": ["Tauc's line is fitted to the cells' mean r²SCAN spectrum of independent electrons, raised by that much, where α is 100,000 to 400,000 cm⁻¹."], "density_g_per_cm3": {"mean": 5.665, "standard_error": 0.011, "cells": 6}, "youngs_modulus_gpa": {"mean": 23.557, "standard_error": 0.689, "cells": 6}, "refractive_index": {"mean": 5.084, "standard_error": 0.108, "cells": 4}, "static_dielectric_constant": {"mean": 37.599, "standard_error": 4.813, "cells": 2}, "tauc_gap_ev": {"mean": 0.575, "standard_error": 0.051, "cells": 4}, "mean_coordination": {"mean": 2.751, "standard_error": 0.027, "cells": 6}, "mean_bond_length_angstrom": {"mean": 2.745, "standard_error": 0.004, "cells": 6}, "formation_energy_ev_per_atom": {"mean": 0.068, "standard_error": 0.002, "cells": 6}, "reuss_lower_bound_on_youngs_modulus_gpa": 20.56, "neighbours": {"As": {"As": {"number": 1.642, "median_distance_angstrom": 2.486}, "Sb": {"number": 0.937, "median_distance_angstrom": 2.721}, "Te": {"number": 0.511, "median_distance_angstrom": 2.647}}, "Sb": {"As": {"number": 0.967, "median_distance_angstrom": 2.721}, "Sb": {"number": 0.304, "median_distance_angstrom": 2.928}, "Te": {"number": 1.918, "median_distance_angstrom": 2.884}}, "Te": {"As": {"number": 0.441, "median_distance_angstrom": 2.647}, "Sb": {"number": 1.605, "median_distance_angstrom": 2.884}, "Te": {"number": 0.045, "median_distance_angstrom": 2.787}}}, "spectrum": {"note": "Near and below the gap it includes the defect states that so fast a quench leaves.", "photon_energy_ev": [0.1, 0.6, 1.1, 1.6, 2.1, 2.6, 3.1, 3.6], "epsilon_2": [0.0, 4.108, 10.76, 18.266, 22.048, 21.593, 19.374, 16.111]}, "notes_on_the_results": {"remarks": ["2 of the 6 melts showed Bragg peaks at first, and ended amorphous only when cooled again, faster.", "Cell 1 gave no response to a field. Its gap in r²SCAN is under 0.25 eV, which is too narrow for a finite field.", "Cell 2 gave no response to a field. Its gap in r²SCAN is under 0.25 eV, which is too narrow for a finite field.", "HSE06's highest filled and lowest empty levels at Γ, which may be a defect's, lie 0.50, 0.32, 0.76, 0.83 eV apart in the cells. It puts the six levels on each side of the gap 0.26 eV further apart, on average, than r²SCAN does.", "The cells' own indices are 5.337, 4.824, 5.041, 5.143, and those cells' mean density is 5.677 g/cm³.", "These cells' mean spectrum absorbs at the index's wavelength (α is about 40,000 cm⁻¹), so that figure is the real part."]}, "run_times": ["melt and quench on a learned NEP in LAMMPS, and an anneal on PET-MAD-S 1.6, 6 runs (98 to 101 atoms): 1,056 to 2,069 s each on 4 vCPUs (AMD EPYC).", "r²SCAN+rVV10 relaxation in VASP, 6 runs (98 to 101 atoms): 627 to 1,814 s each on 16 vCPUs (AMD EPYC, Intel Xeon).", "r²SCAN response to a field in VASP, with no result, 2 runs: 103 to 107 s each on 16 vCPUs (AMD EPYC).", "r²SCAN+rVV10 elastic constants in VASP, 6 runs (98 to 101 atoms): 729 to 1,518 s each on 16 vCPUs (AMD EPYC).", "HSE06 levels in VASP, 4 runs (98 to 99 atoms): 177 to 212 s each on 16 vCPUs (AMD EPYC, Intel Xeon).", "r²SCAN optical spectrum in VASP, 4 runs (98 to 99 atoms): 559 to 1,339 s each on 16 vCPUs (AMD EPYC).", "r²SCAN response to a field in VASP, 2 runs (98 to 99 atoms): 2,437 to 3,815 s each on 16 vCPUs (AMD EPYC).", "r²SCAN+rVV10 force constants in VASP, 2 runs (98 to 99 atoms): 675 to 1,941 s each on 16 vCPUs (AMD EPYC)."]}